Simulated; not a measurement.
{"formula": "KMnIn2Cl5", "space_group": "Cmc2_1", "property": "electric field gradients and quadrupole couplings", "method": {"name": "r²SCAN+U+rVV10 (U = 1.7 eV on Mn)", "program": "dft", "known_error": "In our tests on 74 crystals, none a known magnet or with a U, 83 quadrupole couplings lay typically 10% from the measured ones, but small ones can be far off, and in four salts with nearly degenerate d orbitals Fe's Mössbauer splittings were mostly 1.6 to 3 times too large."}, "notes": ["The gradients are for atoms at rest. Vzz is the tensor's principal value of largest size. A coupling is the size of eQVzz/h, for the isotope's tabulated quadrupole moment Q (Stone, IAEA, INDC(NDS)-0833, 2021). A site's number counts its element's sites in the structure's order.", "Spin–orbit coupling is left out, which can move the gradients at and beside In. In our tests it moved some heavy elements' by next to nothing, and Bi's in Bi₂Se₃ by over half.", "The gradients are those of the magnetic state, whose order, uneven filling of the orbitals or slight distortion can give a site a gradient or an asymmetry that the structure's symmetry forbids. Where it makes a site's atoms differ, the largest is given. An NQR line leaves out the hyperfine field of that order, which would split it.", "The remaining notes are on the crystal's structure and ground state.", "In our tests on five chlorides and bromides, the gap in r²SCAN with a U was up to 1.5 eV too narrow.", "r²SCAN+U+rVV10 can choose the wrong magnetic order, or give one to a crystal that really has none."], "caution": "Some of these results are doubtful; see the notes after them.", "values": {"sites": {"K": {"Vzz_1e21_V_per_m2": 1.27, "asymmetry": 0.91, "isotope": "39K", "quadrupole_coupling_size_MHz": 1.86, "highest_NQR_line_MHz": 1.05}, "Mn": {"Vzz_1e21_V_per_m2": -2.09, "asymmetry": 0.89, "isotope": "55Mn", "quadrupole_coupling_size_MHz": 16.7, "highest_NQR_line_MHz": 4.48}, "In1": {"Vzz_1e21_V_per_m2": 0.49, "asymmetry": 0.46, "isotope": "115In", "quadrupole_coupling_size_MHz": 9.21, "highest_NQR_line_MHz": 1.51}, "In2": {"Vzz_1e21_V_per_m2": 3.15, "asymmetry": 0.3, "isotope": "115In", "quadrupole_coupling_size_MHz": 58.8, "highest_NQR_line_MHz": 9.72}, "Cl1": {"Vzz_1e21_V_per_m2": -6.94, "asymmetry": 0.9, "Vzz_axis": "at 90° to its shortest bond (to Mn)", "isotope": "35Cl", "quadrupole_coupling_size_MHz": 13.7, "highest_NQR_line_MHz": 7.73}, "Cl2": {"Vzz_1e21_V_per_m2": -2.46, "asymmetry": 0.03, "Vzz_axis": "at 81° to its shortest bond (to In)", "isotope": "35Cl", "quadrupole_coupling_size_MHz": 4.86, "highest_NQR_line_MHz": 2.43}, "Cl3": {"Vzz_1e21_V_per_m2": 3.93, "asymmetry": 0.23, "Vzz_axis": "towards a neighbouring Mn", "isotope": "35Cl", "quadrupole_coupling_size_MHz": 7.76, "highest_NQR_line_MHz": 3.92}, "Cl4": {"Vzz_1e21_V_per_m2": 5.16, "asymmetry": 0.17, "Vzz_axis": "towards a neighbouring Mn", "isotope": "35Cl", "quadrupole_coupling_size_MHz": 10.2, "highest_NQR_line_MHz": 5.13}, "Cl5": {"Vzz_1e21_V_per_m2": 3.4, "asymmetry": 0.76, "Vzz_axis": "towards a neighbouring Mn", "isotope": "35Cl", "quadrupole_coupling_size_MHz": 6.71, "highest_NQR_line_MHz": 3.67}}}, "structure": {"cell": {"a": 4.228, "b": 17.925, "c": 13.196}, "sites": [["K", "4a", 0, 0.2214, 0], ["Mn", "4a", 0, 0.4785, 0.4404], ["In", "4a", 0, 0.1005, 0.686], ["In", "4a", 0, 0.1548, 0.2993], ["Cl", "4a", 0, 0.0482, 1.0319], ["Cl", "4a", 0, 0.2748, 0.6682], ["Cl", "4a", 0, 0.3913, 1.0115], ["Cl", "4a", 0, 0.3497, 0.3655], ["Cl", "4a", 0, 0.4698, 0.7699]], "relaxed_in": "r²SCAN+U+rVV10 (U = 1.7 eV on Mn)", "starting_structure": "a calculated one from the Alexandria database"}, "ground_state": {"method": "r²SCAN+U+rVV10", "program": "dft", "energy_above_hull_meV_per_atom": 65, "magnetic_order": "antiferromagnetic"}, "notes_on_the_results": {"notes": ["By Löwdin's projections, Cl1's p orbital along the axis of Vzz holds 1.92 electrons, and the two across it 1.86 each on average; Cl3's p orbital along the axis of Vzz holds 1.85 electrons, and the two across it 1.86 each on average; Cl4's p orbital along the axis of Vzz holds 1.84 electrons, and the two across it 1.90 each on average. These counts move charge from anions to cations, so they compare only between sites with like neighbours, and to about 0.03 electron. In our tests an imbalance of under 0.2 electron followed the gradient poorly.", "Where the asymmetry is near 1, Vzz's sign and axis say little.", "The remaining notes are on the crystal's structure and ground state.", "The crystal's relaxation moved far from the starting structure."]}, "run_times": {"this_property": ["r²SCAN+U+rVV10 single point with electric field gradients (36 atoms, 48 k-points, spin-polarised): 3.1 min on 16 vCPUs (Intel Xeon).", "r²SCAN+U+rVV10 single point (36 atoms, 48 k-points, spin-polarised): 2.9 min on 16 vCPUs (Intel Xeon).", "Together these used 95 vCPU-minutes."]}}